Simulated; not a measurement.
{"formula": "Sc8RuBi2", "space_group": "Immm", "property": "a calculation that gave no result", "of": {"calculation": "the spins' linear response", "settings": {"transition": "Néel", "functional": "r2SCAN"}}, "method": {"name": "the spins' linear response, for the crystal as relaxed in r²SCAN", "program": "dft"}, "caution": "The crystal's structure or ground state is in some doubt; see the notes after the results.", "structure": {"cell": {"a": 5.132, "b": 6.668, "c": 14.69}, "sites": [["Sc", "4g", 0, 0.2447, 0], ["Sc", "4i", 0, 0, 0.1805], ["Sc", "8l", 0, 0.2358, 0.3776], ["Ru", "2b", 0, 0.5, 0.5], ["Bi", "4j", 0.5, 0, 0.3125]], "relaxed_in": "r²SCAN", "starting_structure": "a calculated one from the Alexandria database"}, "ground_state": {"method": "r²SCAN", "program": "dft", "energy_above_hull_meV_per_atom": 117, "magnetic_order": "antiferromagnetic"}, "notes_on_the_results": {"notes": ["The calculation in r²SCAN gave no ordering temperature. The response couldn't be completed, as happens where a moment dies on the finer mesh or the state is unstable, so there are no values.", "The remaining notes are on the crystal's structure and ground state.", "Only some starts reach its moments, and DFT often gives such a metal moments that the real one lacks, so this one's may not be real.", "In its magnetic order, a distortion shifts atoms by up to 0.01 Å, which is averaged out in the structure that is given."]}, "run_times": {"this_calculation": ["r²SCAN single point (22 atoms, 36 k-points, spin-polarised, light settings): 35 s on 16 vCPUs (Intel Xeon).", "r²SCAN single point with exchange couplings, stopped by an error (22 atoms, 240 k-points, spin-polarised): 7.0 min on 32 vCPUs (Intel Xeon).", "Together these used 3.9 vCPU-hours."]}}